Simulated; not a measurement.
{"formula": "LaIrCu4", "space_group": "Cmmm", "property": "electric field gradients and quadrupole couplings", "method": {"name": "r²SCAN", "program": "dft", "known_error": "These runs use's own PAW data, which differ from the ground state's."}, "notes": ["The gradients are for atoms at rest. Vzz is the tensor's principal value of largest size. A coupling is the size of eQVzz/h, for the isotope's tabulated quadrupole moment Q (Stone, IAEA, INDC(NDS)-0833, 2021). A site's number counts its element's sites in the structure's order.", "Spin–orbit coupling is left out, which can move the gradients at and beside Ir. In our tests it moved some heavy elements' by next to nothing, and Bi's in Bi₂Se₃ by over half.", "At La, Cu1 and Cu2, a coarser mesh of k-points may change the gradient by up to a quarter, or by 0.04 × 10²¹ V/m² where it is small."], "caution": "Some of these results are doubtful; see the notes after them.", "structure": {"cell": {"a": 4.961, "b": 9.375, "c": 4.034}, "sites": [["La", "2a", 0, 0, 0], ["Ir", "2c", 0.5, 0, 0.5], ["Cu", "4f", 0.25, 0.25, 0.5], ["Cu", "4i", 0, 0.3258, 0]], "relaxed_in": "r²SCAN", "starting_structure": "a guess, made by putting other elements into another crystal's structure, and relaxing or resizing it with learned potentials"}, "values": {"sites": {"La": {"Vzz_1e21_V_per_m2": -10.1, "asymmetry": 0.47, "isotope": "139La", "quadrupole_coupling_size_MHz": 50.4, "highest_NQR_line_MHz": 10.6}, "Ir": {"Vzz_1e21_V_per_m2": -29.0, "asymmetry": 0.85, "Vzz_axis": "along b", "isotope": "191Ir", "quadrupole_coupling_size_MHz": 573, "highest_NQR_line_MHz": 319}, "Cu1": {"Vzz_1e21_V_per_m2": -5.77, "asymmetry": 0.67, "isotope": "63Cu", "quadrupole_coupling_size_MHz": 30.7, "highest_NQR_line_MHz": 16.5}, "Cu2": {"Vzz_1e21_V_per_m2": -5.81, "asymmetry": 0.27, "isotope": "63Cu", "quadrupole_coupling_size_MHz": 30.9, "highest_NQR_line_MHz": 15.6}}}, "ground_state": {"method": "r²SCAN", "program": "dft", "energy_above_hull_meV_per_atom": 0, "magnetic_order": "none"}, "notes_on_the_results": {"notes": ["By Löwdin's projections in the DFT code, Ir's d orbitals hold 8.29 electrons, and dxy + dx²−y² − (dxz + dyz)/2 − dz² is +0.09, with z along the axis of Vzz. These counts move charge from anions to cations, so they compare only between sites with like neighbours, and to about 0.03 electron. A positive imbalance makes Vzz more positive, but uneven p orbitals, which aren't counted, often outweigh it.", "The gradient at Ir is less sure than the known error says.", "Where the asymmetry is near 1, Vzz's sign and axis say little."]}, "run_times": {"this_property": ["r²SCAN single point with electric field gradients (6 atoms, 4,320 k-points): 61 s on 4 vCPUs (Intel Xeon).", "r²SCAN single point with electric field gradients on a coarser k-mesh as a check (6 atoms, 2,080 k-points): 49 s on 4 vCPUs (Intel Xeon).", "r²SCAN single point (6 atoms, 960 k-points): 27 s on 4 vCPUs (AMD EPYC).", "Together these used 9.1 vCPU-minutes."]}}